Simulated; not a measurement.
{"formula": "Sr2CoZrO6", "space_group": "Fm-3m", "property": "a calculation that gave no result", "of": {"calculation": "magnetocrystalline anisotropy", "settings": {"functional": "r2SCAN", "self-consistent": false}}, "method": {"name": "magnetocrystalline anisotropy, for the crystal as relaxed in r²SCAN+U (U = 2.3 eV on Co)", "program": "dft"}, "notes": ["The remaining notes are on the crystal's structure and ground state.", "In our tests on oxides, the gap in r²SCAN with a U missed measured ones by 0.5 eV on average, and was about as often too wide as too narrow.", "r²SCAN+U can choose the wrong magnetic order, or give one to a crystal that really has none."], "structure": {"cell": {"a": 7.863}, "sites": [["Sr", "8c", 0.25, 0.25, 0.25], ["Co", "4a", 0, 0, 0], ["Zr", "4b", 0.5, 0.5, 0.5], ["O", "24e", 0.2381, 0, 0]], "relaxed_in": "r²SCAN+U (U = 2.3 eV on Co)", "starting_structure": "a calculated one from the Alexandria database"}, "ground_state": {"method": "r²SCAN+U", "program": "dft", "energy_above_hull_meV_per_atom": 33, "magnetic_order": "antiferromagnetic"}, "notes_on_the_results": {"notes": ["The anisotropy is not settled, since r²SCAN loses the gap that the crystal has in its ground state; and since the spins' response to spin–orbit coupling comes out unstable in second variation. The finest k-mesh has 196 points, with a smearing of 0.1 eV. An unstable response may be the method's fault, or the calculated collinear order may be no minimum."]}, "run_times": {"this_calculation": ["r²SCAN single point with force-theorem magnetic anisotropy, stopped by an error, 4 runs (20 atoms, spin-polarised): from 2.1 min (64 k-points) to 2.8 min (32 k-points) on 16 vCPUs, summing to 9.8 min.", "r²SCAN single point with force-theorem magnetic anisotropy (20 atoms, 32 k-points, spin-polarised): 1.9 min on 16 vCPUs (Intel Xeon).", "r²SCAN single point (20 atoms, 32 k-points, spin-polarised): 4.0 min on 4 vCPUs (AMD EPYC).", "r²SCAN single point, 2 runs (20 atoms, spin-polarised): 40 s (64 k-points) and 46 s (196 k-points) on 16 vCPUs (AMD EPYC).", "pymatgen, Ewald sums of magnetic dipoles: 1 s on 4 vCPUs (AMD EPYC).", "Together these used 3.8 vCPU-hours."]}}